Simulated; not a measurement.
{"step": "cyclo[CCCH2CHCCCHCH2]* → CCHCH2CCCH2CHC*", "face": "Ir(211)", "about": "Part of a network of reactions for the thermal atomic layer deposition of Ir on itself. The slab was cut from the crystal at rev-vdW-DF2's lattice (a = 3.859 Å), and is 8.5 Å thick, with its lowest 50% of atoms held. It has (111) terraces three atoms wide, between (100) steps. In rev-vdW-DF2's tests of this slab with Cl, CO and an adatom, a finer k-mesh than the energies' moved an energy of adsorption by up to 0.008 eV (0.4%), a wider cell (where the site was the same) by 0.009 eV (0.5%), and more held layers by 0.02 eV (1.2%), where the percentages are of those energies' mean size.", "method": "Plane-wave PAW DFT in our DFT code. rev-vdW-DF2 made the structures and vibrations, from starts that learned potentials proposed, and r²SCAN+rVV10, optB88-vdW and RPBE are single points on those structures. optB88-vdW is close kin to rev-vdW-DF2, so their agreement shows little, and RPBE has no dispersion, so it binds large fragments too weakly. A star marks what is adsorbed. Each fragment is alone in its cell on a clean face, where a film that grows is crowded and rough. Energies are electronic, with no zero-point energy unless they say so. The slab is Ir72, with its lowest 36 atoms held, in a cell of 1.09 nm² by 25 Å, with a dipole correction. Its k-mesh is 2×2 shifted for structures and 3×3 shifted for energies, which are extrapolated from a Gaussian smearing of 0.2 eV. Each energy had a search for lower electronic states. rev-vdW-DF2's also tested for a magnet, and the other methods have spin only where it found one. Wavenumbers are with the slab held still, so by the reduced mass the stretch of a bond to one of its atoms is too low, by up to about half where that atom is much the lighter. Reactants and products are each at their lowest found, and apart, from runs that aren't among those timed here. Atoms count as bonded within 1.22 times the sum of their covalent radii plus 0.1 Å, and hollows of different stacking aren't told apart.", "search": "The learned potential PET-MAD began 18 scans and 40 guesses with the bonds half made, and refined the lowest, which it also tried at 24 other places. Another learned potential climbed from 32 copies of the lowest tops. DFT tried 1 of the lowest paths, and a lower one may exist. Moves between sites and conformers are taken to be faster than the step. One calculator jumped between all these structures, which is the likely cause of any warning on its trajectory's energy.", "known_errors": ["Against 15 barriers of small molecules on Ru, Rh, Ir and NiAl, derived from measurements (three are those of functionals that match molecular beams, one of them RPBE), the mean absolute error was 0.41 eV (46% of the mean size) in rev-vdW-DF2, 0.50 (55%) in r²SCAN+rVV10, 0.35 (39%) in optB88-vdW and 0.16 (18%) in RPBE. On average rev-vdW-DF2 put the 7 from the gas 0.56 eV (77%) too low, the 5 splittings on the surface 0.29 eV (31%) too low and the 3 recombinations 0.28 eV (22%) too high. In rev-vdW-DF2, 29 differences between them of over 0.2 eV (0.87 on average) were 58% off, and 86% had the right sign. So rev-vdW-DF2 missed our pass mark (0.2 eV and 25%, with differences under 50% off and 85% right in sign). RPBE met it. Trends between faces are barely tested. No measured case had a halogen, a precursor or a large ligand, or was on Mo or a silicide.", "A random 162 steps were searched again on PET-MAD alone, about three times as hard and from another seed. In rev-vdW-DF2 its top was over 0.1 eV lower (about 14% of a typical barrier) in 24, and that much higher in 11. Only 10 of the lower ones were converged saddles that lead to the products, and those were at most 0.5 eV lower.", "As a test of the program alone, VASP made r²SCAN+rVV10 single points on the same structures for 1099 steps of smaller fragments without spin. Its barriers differed from our DFT code's by a mean 0.004 eV (0.6% of their mean size), and by at most 0.03."], "outcome": "The top is a saddle that was converged on DFT's forces, with a negative curvature along its mode. DFT relaxations from its two sides gave the structures before and after it. Those could stop at 0.05 eV/Å, so either may be a shelf and no true minimum.", "top_above_the_reactants_eV": {"rev-vdW-DF2": 0.94, "r²SCAN+rVV10": 0.91, "optB88-vdW": 0.97, "RPBE": 0.93, "range": "0.06 eV, 6% of their mean size (0.06 eV without RPBE)"}, "reaction_energy_eV": {"rev-vdW-DF2": -0.18, "r²SCAN+rVV10": -0.33, "optB88-vdW": -0.14, "RPBE": -0.13, "range": "0.20 eV, 103% of their mean size (0.19 eV without RPBE)", "signs": "agree"}, "rates": {"about": "By transition-state theory, at kT/h over the highest in free energy of the top and the two sides, with no tunnelling, diffusion or count of equivalent paths. Where two fragments meet, a constant is per site, and is to be multiplied by both coverages. The adsorbate's atoms vibrate harmonically on a rigid slab, with imaginary modes and those under 50 cm⁻¹ raised to that, which understates the entropy of what is loosely bound.", "°C": [200, 300, 400], "forward": {"rev-vdW-DF2_zero_point_change_to_the_top_eV": -0.07, "rev-vdW-DF2_prefactor_over_the_top_at_300_°C_per_s": "1.7e+13", "log10_rate_constant_per_s": {"rev-vdW-DF2": [3.9, 5.6, 6.8], "r²SCAN+rVV10": [4.2, 5.8, 7.0], "optB88-vdW": [3.6, 5.3, 6.6], "RPBE": [3.9, 5.6, 6.8], "range": [0.6, 0.5, 0.4], "range_without_RPBE": [0.6, 0.5, 0.4]}}, "backward": {"rev-vdW-DF2_zero_point_change_to_the_top_eV": -0.03, "rev-vdW-DF2_prefactor_over_the_top_at_300_°C_per_s": "9.0e+12", "log10_rate_constant_per_s": {"rev-vdW-DF2": [1.3, 3.4, 4.9], "r²SCAN+rVV10": [0.0, 2.3, 3.9], "optB88-vdW": [1.4, 3.5, 4.9], "RPBE": [1.9, 3.9, 5.3], "range": [1.9, 1.6, 1.4], "range_without_RPBE": [1.4, 1.2, 1.0]}}}, "in_rev-vdW-DF2": {"apart": {"cyclo[CCCH2CHCCCHCH2]*": "C to 2 Ir (×4); C to 1 Ir (×2)", "CCHCH2CCCH2CHC*": "C to 3 Ir; C to 1 Ir (×2); C to 2 Ir (×3)"}, "along_the_path": {"before": {"eV_against_the_top_on_the_structures_mesh": -0.94, "parting_C1–C2_Å": 1.44, "bonded": "C to 2 Ir (×4); C to 1 Ir (×2)"}, "top": {"eV_against_the_top_on_the_structures_mesh": 0.0, "parting_C1–C2_Å": 1.97, "bonded": "C to 3 Ir (×2); C to 1 Ir (×2); C to 2 Ir (×2)"}, "after": {"eV_against_the_top_on_the_structures_mesh": -1.0, "parting_C1–C2_Å": 2.79, "bonded": "C to 3 Ir (×2); C to 1 Ir (×2); C to 2 Ir (×2)"}}, "at_the_top": {"bonds_to_the_slab_Å": {"C1–Ir(s)": [2.02, 2.07, 2.47], "C2–Ir(s)": [2.02, 2.07, 2.47], "C3–Ir(s)": [2.28], "C8–Ir(s)": [2.11, 2.12], "C9–Ir(s)": [2.11, 2.12], "C13–Ir(s)": [2.28]}, "own_bonds_Å": {"C2–C3": 1.43, "C3–C5": 1.53, "C5–C8": 1.52, "C8–C9": 1.47, "C9–C10": 1.52, "C1–C13": 1.43, "C10–C13": 1.53}, "bader_charge_e": -0.82, "bader_charges_e": {"C1": -0.29, "C2": -0.29, "C3": -0.06, "C5": 0.05, "C8": -0.21, "C9": -0.21, "C10": 0.05, "C13": -0.06}, "work_function_eV": {"clean": 5.53, "with_it": 4.78}, "d_band_centre_of_the_bonded_atoms_when_clean_eV": -2.1, "largest_move_of_a_slab_atom_Å": 0.14, "wavenumbers_cm-1": "590i 174 227 278 279 294 314 336 367 393 447 465 489 561 622 647 697 788 814 823 884 889 936 956 1047 1116 1143 1146 1177 1209 1214 1237 1323 1326 1385 1407 2885 2890 2942 2942 2993 2993", "structure_Å": "C1 0.00 0.00 1.04; C2 -1.52 1.24 1.04; C3 -2.88 1.09 1.49; H4 -3.23 1.86 2.19; C5 -3.52 -0.27 1.76; H6 -4.60 -0.10 1.86; H7 -3.16 -0.65 2.74; C8 -3.30 -1.32 0.68; C9 -2.16 -2.25 0.68; C10 -1.09 -2.26 1.76; H11 -0.70 -3.28 1.86; H12 -1.52 -1.98 2.74; C13 0.12 -1.36 1.49; H14 0.95 -1.55 2.19; Ir(s) -1.05 0.27 -0.72; Ir(s) 1.04 -1.54 -0.59; Ir(s) 1.39 1.06 0.03; Ir(s) -3.24 1.96 -0.59; Ir(s) -0.76 2.82 0.03; Ir(s) -3.53 -0.62 -1.30; Ir(s) -4.98 -2.41 0.00; Ir(s) -1.43 -2.34 -1.30; Ir(s) -2.88 -4.12 0.00"}}, "run_times": ["a search for a fragment's poses with the learned potential PET-MAD (86 atoms): 516 s on 16 vCPUs (AMD EPYC).", "a search for a step's saddles with the learned potential PET-MAD (86 atoms): 556 s on 16 vCPUs (AMD EPYC).", "rev-vdW-DF2 search for a saddle and its ends in our DFT code, with the learned potential PET-MAD choosing the steps (86 atoms): 470 s on 16 vCPUs (Intel Xeon).", "rev-vdW-DF2 relaxation of a slab in our DFT code (72 atoms): 37 s on 16 vCPUs (AMD EPYC).", "rev-vdW-DF2 single point on a slab in our DFT code, with a search for lower electronic states, 3 runs (72 to 86 atoms): 23 to 807 s each on 16 vCPUs (AMD EPYC, Intel Xeon).", "r²SCAN+rVV10 single point on a slab in our DFT code, with a search for lower electronic states, 2 runs (72 to 86 atoms): 120 to 461 s each on 16 vCPUs (AMD EPYC, Intel Xeon).", "optB88-vdW single point on a slab in our DFT code, with a search for lower electronic states, 2 runs (72 to 86 atoms): 48 to 60 s each on 16 vCPUs (AMD EPYC).", "RPBE single point on a slab in our DFT code, with a search for lower electronic states, 2 runs (72 to 86 atoms): 37 to 52 s each on 16 vCPUs (AMD EPYC).", "searches for saddles and their ends with a learned potential, and not DFT (86 atoms): 24 s on one shared H100.", "rev-vdW-DF2 force constants of an adsorbate by finite differences in our DFT code, 3 runs (86 atoms): 402 to 1,232 s each on 16 vCPUs (AMD EPYC, Intel Xeon)."]}